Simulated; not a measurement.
{"formula": "Ag2CdGeTe3Se", "space_group": "Cm", "property": "point defect", "of": {"defect": "Al on Ge's site"}, "method": {"name": "r²SCAN+rVV10 supercell at one k-point, searched from several starting structures in PBEsol, corrected for its size, and set against HSE06's band edges", "program": "VASP 6.6.1, with our DFT code for the band edges and the permittivity, and pydefect 0.10.1 for the correction", "known_error": "Twenty-four acceptors' levels were 0.26 eV from measured ones on average, and mostly too deep; formation energies were 0.5 eV off for Schottky and Frenkel pairs, nearly all in halides, and a like calculation of neutral oxygen vacancies was 0.8 eV off."}, "notes": ["Charges from +1 to −1 were calculated, in a supercell of 48 atoms whose images lie 11.6 Å apart. There, at one mean-value k-point, away from Γ, VASP relaxed eight defect structures with PBEsol, and then, with r²SCAN+rVV10, the best at each charge that the defect held. A relaxation stops, often at its first step in the second functional, once it is predicted to gain under 4 meV more in the first or 8 meV in the second, and that gain is counted. One that runs out of steps may have up to 50 meV left. The size correction (after Kumagai and Oba) uses a static permittivity of 11.3 to 12.0 by axis, from our DFT code's perturbation theory with r²SCAN. That functional gives this crystal a direct gap of only 0.30 eV, so the permittivity is a rough one, from a coarse k-mesh that avoids the points of high symmetry.", "Only the nearest neighbours are listed, so longer bonds may be left out.", "The remaining notes are on the crystal's structure and ground state.", "The ground state's two gaps alone don't show whether spin–orbit coupling has inverted the bands.", "r²SCAN+rVV10 puts Cu's and Ag's filled d levels too high, so such a compound's gap is typically 0.6 to 1.1 eV too narrow, and can close.", "With spin–orbit coupling a gap in r²SCAN+rVV10 is usually too narrow, unless the bands are inverted, so it needn't be nearer the real one than the gap without."], "caution": "Some of these results are doubtful; see the notes after them.", "structure": {"cell": {"a": 8.714, "b": 8.848, "c": 7.561, "beta": 124.39}, "sites": [["Ag", "4b", 0, 0.2339, 0], ["Cd", "2a", 0.5094, 0, 0.4776], ["Ge", "2a", 0.0196, 0, 0.4802], ["Te", "2a", 0.6554, 0, 0.2217], ["Te", "4b", 0.1229, 0.234, 0.7317], ["Se", "2a", 0.1312, 0, 0.2537]], "relaxed_in": "r²SCAN+rVV10", "starting_structure": "a calculated one from the Open Quantum Materials Database"}, "values": {"stable_charges": null, "transition_levels": null, "formation_energy_with_fermi_level_at_valence_band_top_eV": null, "formation_energy_with_fermi_level_in_mid_gap_eV": null}, "ground_state": {"method": "r²SCAN+rVV10", "program": "our DFT code", "energy_above_hull_meV_per_atom": 27, "magnetic_order": "none"}, "notes_on_the_results": {"notes": ["The band edges are HSE06's, by our DFT code, 0.6 eV apart. Aligned by the mean electrostatic potential, HSE06's valence-band top lies 0.27 eV below r²SCAN+rVV10's, and its conduction-band bottom 0.14 eV above r²SCAN+rVV10's, whose gap is 0.23 eV with the supercell's settings. These values leave out spin–orbit coupling, which narrows the ground state's gap by 0.11 eV. Unless it is said below, a deep level stays put while those edges move, so its depth changes by that edge's shift.", "The defect's levels aren't settled, since at a charge of +1 the whole cell rearranged. Started from the same rearrangement, the perfect supercell gains nothing that matters in PBEsol, so the rearrangement is the defect's own, and reaches too far for this cell.", "The study goes on without counting those runs of the defect, so none of the numbers below is settled. That leaves no calculated state at a charge of +1, though one there may be stable. It may lie far lower, so any formation energy below may be far too high, and any charge beyond those that were calculated is a guess. As the Fermi level rises through the gap, the defect's charge goes from 0 to −1. (0/−1) is shallow: no deeper state of its hole was found, and a hydrogen-like model with a calculated band mass of 0.38 free-electron masses binds it by roughly 0.038 eV.", "At a charge of −1, it has 1 Se at 2.37 Å and 3 Te at 2.61 Å, where Ge had 1 Se at 2.40 Å and 3 Te at 2.61 Å.", "Formation energy, not settled: 0.69 eV with the Fermi level in mid-gap (0.97 eV at the valence-band top and 0.37 eV at the conduction-band bottom), under the conditions of growth that favour the defect most, with chemical potentials, counted from the elements at 0 K, of −1.99 eV for Al and −0.14 eV for Ge, in equilibrium with elemental Te, solid CdSe from the Materials Project, solid GeTe from Alexandria, solid CdTe from the Materials Project and solid CdAl₂Se₄ from the Materials Project. These energies put the crystal 27 meV per atom above its competing phases of other formulas, which is within the functional's error, so it is taken as level with them, which narrows the chemical potentials' range or fixes them.", "At a charge of +1 at least one starting structure didn't settle, or rearranged the whole cell, and is left out.", "These further numbers aren't settled. A state at a charge of +1 isn't counted, since the whole cell rearranged. If it is counted, then by r²SCAN+rVV10's own states, at +1 and −1, the uncounted state at a charge of +1 misses being stable by 1.46 eV."]}, "run_times": {"this_property": ["Our DFT code, r²SCAN single point, 2 runs (8 atoms): 9 s (36 k-points) and 26 s (180 k-points) on 4 vCPUs (AMD EPYC).", "Our DFT code, r²SCAN single point with band energies (8 atoms, 100 k-points, bands at 147 k-points): 17 s on 16 vCPUs (AMD EPYC).", "Our DFT code, r²SCAN single point with band energies, 3 runs (8 atoms): from 18 s (75 k-points, bands at 4 k-points) to 22 s (100 k-points, bands at 30 k-points) on 4 vCPUs (AMD EPYC), summing to 59 s.", "Our DFT code, HSE06 single point with band energies, 2 runs (8 atoms, 75 k-points): 2.5 min (bands at 3 k-points) and 5.2 min (bands at 5 k-points) on 16 vCPUs (AMD EPYC).", "Our DFT code, HSE06 single point (8 atoms, 75 k-points): 2.1 min on 16 vCPUs (AMD EPYC).", "Our DFT code, r²SCAN DFPT permittivity and Born charges with their ground state (8 atoms, 32 k-points): 3.3 min on 16 vCPUs (AMD EPYC).", "Our DFT code, r²SCAN DFPT Γ-point phonons with their ground state (8 atoms, 32 k-points): 12 min on 16 vCPUs (AMD EPYC).", "pydefect, finite-size charge corrections, 8 runs: 2 to 3 s each on 4 vCPUs, summing to 19 s.", "Its runs, timed or not, include those on the perfect crystal, and any on an element, but not those behind its hull of competing phases."]}}